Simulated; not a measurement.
{"formula": "FrAuO2", "space_group": "Cmcm", "property": "spin–orbit splittings at the band edges", "method": {"name": "r²SCAN with spin–orbit coupling", "program": "dft", "known_error": "In our tests on 11 semiconductors with no atom heavier than tellurium, r²SCAN's split-off energies were typically 5% under the measured ones (in Carrier and Wei, arXiv:cond-mat/0403409), while its gaps are usually too narrow, and its spin splittings have had only one test against measurement (Sakano et al., arXiv:1205.3005)."}, "notes": ["The bands, and so the gap, were made self-consistent with spin–orbit coupling, with no atom moved.", "The crystal has an inversion, which with time reversal keeps every level twofold, so no band's spins are split.", "Coordinates of k are in the reciprocal axes of the conventional cell.", "The remaining notes are on the crystal's structure and ground state.", "Nearly all the compounds of Fr from which the hull is built are copies of like elements' compounds, so a missing competing phase is likelier than usual.", "In our tests on compounds of Rh, Ir, Pd, Pt or Au with oxygen or a halogen, the gap in r²SCAN+rVV10 was typically 30 to 50% narrower than HSE06's, which may itself be too wide."], "values": {"r²SCAN_gap_without_the_coupling_eV": 1.98, "r²SCAN_gap_with_the_coupling_eV": 2.0, "valence_top_at": "near k = (0.48, 0, 0)", "conduction_bottom_at": "near k = (0, 1, 0.44)", "valence_spin_splitting_meV": 0, "valence_spin_splitting_coefficient_α_eV_Å": 0, "conduction_spin_splitting_meV": 0, "conduction_spin_splitting_coefficient_α_eV_Å": 0}, "structure": {"cell": {"a": 5.185, "b": 12.739, "c": 6.046}, "sites": [["Fr", "4c", 0, 0.1927, 0.25], ["Au", "4c", 0, 0.4977, 0.25], ["O", "8f", 0, 0.3964, 0.5043]], "relaxed_in": "r²SCAN+rVV10", "starting_structure": "a guess, made by putting other elements into another crystal's structure, with its cell estimated from like compounds, by learned potentials and a fit to DFT's volumes"}, "ground_state": {"method": "r²SCAN+rVV10", "program": "dft", "energy_above_hull_meV_per_atom": 0, "magnetic_order": "none"}, "notes_on_the_results": {"notes": ["Without the coupling, neither edge is a threefold level that lies clear of the other bands, so no split-off energy is given."]}, "run_times": {"this_property": ["r²SCAN single point, 2 runs (8 atoms): 5 s (48 k-points) and 8 s (200 k-points) on 4 vCPUs (AMD EPYC).", "r²SCAN single point with band energies, 3 runs (8 atoms, 48 k-points): from 7 s (bands at 25 k-points) to 23 s (bands at 64 k-points) on 4 vCPUs, summing to 43 s.", "r²SCAN+SOC single point with band energies (8 atoms, 48 k-points, with a search for the band edges over many further k-points): 2.7 min on 16 vCPUs (Intel Xeon).", "Together these used 47 vCPU-minutes."]}}